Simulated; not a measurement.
{"formula": "K2Pb3Cl8", "space_group": "C2/m", "property": "refractive index and optical absorption", "method": {"name": "r²SCAN+rVV10 by independent particles, moved to HSE06's gap, without excitons, local fields, phonons or spin–orbit coupling", "program": "dft", "known_error": "In our tests on 54 crystals with direct gaps over 1.2 eV, it missed the refractive index measured below the gap by 3% on average, while Abbe numbers were about a quarter too high, and absorption near the edge was often only half the measured."}, "notes": ["If p, d or f levels of Pb form a band edge, spin–orbit coupling mixes them, which can brighten a weak or forbidden transition, though not one that parity forbids, and can shrink the spread between polarisations.", "The onsets share the error of HSE06's gap. In our tests on ten halides of Tl or Pb, HSE06 without spin–orbit coupling missed the measured gap by 0.3 eV on average, either way.", "In our tests on five halides of Tl or Pb, HSE06's gap with the coupling was 0.4 to 1.0 eV narrower than the measured one.", "Coordinates of k are in the reciprocal axes of the conventional cell.", "The remaining notes are on the crystal's structure and ground state.", "Without spin–orbit coupling, the gap in r²SCAN+rVV10 of a halide of Tl or Pb is typically about 10% too narrow.", "With spin–orbit coupling a gap in r²SCAN+rVV10 is usually too narrow, so it needn't be nearer the real one than the gap without."], "caution": "Some of these results are doubtful; see the notes after them.", "values": {"refractive_index_at_long_wavelengths": 1.81, "electronic_permittivity": 3.28, "refractive_index_at_589_nm": 1.86, "refractive_index_at_589_nm_by_polarisation": {"at 9° from a": 1.85, "nearly perpendicular to the ab plane": 1.86, "along b": 1.87}, "birefringence_at_long_wavelengths": 0.021, "birefringence_at_589_nm": 0.024, "abbe_number": 24, "onset_of_direct_absorption_at_1_per_μm_eV": 4.69, "onset_above_band_gap_eV": 0.34, "onset_of_direct_absorption_at_10_per_μm_eV": 5.25, "direct_absorption_at_589_nm_per_μm": 0, "efficiency_of_an_ideal_solar_cell_0.5_μm_thick_by_direct_absorption_percent": 0.0}, "structure": {"cell": {"a": 15.239, "b": 8.548, "c": 7.221, "beta": 109.54}, "sites": [["K", "4i", 0.2686, 0, 0.8422], ["Pb", "2a", 0, 0, 0], ["Pb", "4h", 0, 0.2614, 0.5], ["Cl", "4i", 0.1125, 0, 0.4153], ["Cl", "4i", 0.3848, 0, 0.5604], ["Cl", "8j", 0.1164, 0.2295, 0.905]], "relaxed_in": "r²SCAN+rVV10", "starting_structure": "a calculated one from the Open Quantum Materials Database"}, "ground_state": {"method": "r²SCAN+rVV10", "program": "dft", "energy_above_hull_meV_per_atom": 71, "magnetic_order": "none"}, "notes_on_the_results": {"notes": ["Every transition is moved up by 0.58 eV, which makes the least direct gap 4.45 eV, as in HSE06. The band gap in HSE06 is 4.35 eV, and without phonons nothing is absorbed between the two.", "The transition across r²SCAN+rVV10's least direct gap, at the zone-boundary point k = (1, 0, 0), is weak: its Kane energy 2|p|²/m is 0.18 eV, as a mean over polarisations. That is summed over the 2 transitions within about 0.03 eV of the lowest. The first transition at that point whose mean Kane energy is 1 eV or more lies 1.21 eV higher.", "Some polarisation reaches 1 per μm at 4.62 eV, and at 5.08 eV all of them do, a spread of 0.46 eV. The first polarisation lies nearly perpendicular to the bc plane and the last along b, 90° apart.", "Up to 11 eV, the mean ε₂, smoothed by 0.1 eV, has peaks of 8.8 at 6.6 eV and 4.7 at 7.7 eV.", "Spin–orbit coupling, which is left out, narrows the least direct gap by 0.45 eV, and may move the onsets by as much."]}, "run_times": {"this_property": ["HSE06 single point with band energies (13 atoms, 16 k-points, bands at 5 k-points): 33 s on 16 vCPUs (Intel Xeon).", "r²SCAN+rVV10 single point with independent-particle optics (13 atoms, 48 k-points, 24-point k-mesh for the optics, 134 bands, k·p interpolation between the k-points): 92 s on 4 vCPUs (Intel Xeon).", "r²SCAN+rVV10 single point with independent-particle optics (13 atoms, 48 k-points, 1 k-point for the optics, 36 empty bands): 53 s on 4 vCPUs (Intel Xeon).", "Together these used 18 vCPU-minutes."]}}